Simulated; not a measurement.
{"formula": "C16H14O2", "space_group": "P2_12_12", "property": "band gap", "method": {"name": "HSE06, without phonons or spin–orbit coupling, but for the values that name the coupling", "program": "dft", "known_error": "In our tests on crystals of molecules or rare-gas atoms, HSE06's gap was 2 to 4.6 eV narrower than our G₀W₀'s and 3.8 narrower than one measured band gap, though 0.3 above one edge of absorption."}, "notes": ["Coordinates of k are in the reciprocal axes of the conventional cell."], "structure": {"cell": {"a": 8.026, "b": 14.046, "c": 5.145}, "sites": [["C", "4c", 0.0074, 0.0536, 0.0556], ["C", "4c", 0.0249, 0.2591, 0.9446], ["C", "4c", 0.0301, 0.3565, 0.896], ["C", "4c", 0.1082, 0.091, 0.8299], ["C", "4c", 0.1093, 0.1955, 0.7823], ["C", "4c", 0.1186, 0.3907, 0.6831], ["C", "4c", 0.1987, 0.2309, 0.5695], ["C", "4c", 0.2025, 0.3277, 0.5199], ["H", "4c", 0.0335, 0.5949, 1.0265], ["H", "4c", 0.0442, 0.7666, 0.1113], ["H", "4c", 0.0667, 0.0774, 0.2365], ["H", "4c", 0.1156, 0.9133, 0.0533], ["H", "4c", 0.126, 0.4663, 0.6428], ["H", "4c", 0.2288, 0.8557, 0.6441], ["H", "4c", 0.234, 0.6813, 0.5533], ["O", "4c", 0.1884, 0.0371, 0.6912]], "relaxed_in": "r²SCAN+rVV10", "starting_structure": "a measured one from the Crystallography Open Database"}, "values": {"band_gap_eV": 4.24, "gap_type": "direct", "valence_top_at": "zone-boundary point k = (0, 0, 0.5)", "conduction_bottom_at": "zone-boundary point k = (0, 0, 0.5)", "least_direct_gap_eV": 4.24, "band_gap_with_spin_orbit_eV": 4.24}, "ground_state": {"method": "r²SCAN+rVV10", "program": "dft", "energy_above_hull_meV_per_atom": 174, "band_gap_eV": 3.16, "magnetic_order": "none"}, "notes_on_the_results": {"notes": ["Spin–orbit coupling doesn't change the gap in r²SCAN on this structure, and so is taken not to change HSE06's.", "The remaining notes are on the crystal's structure and ground state.", "Its volume ends 8% smaller than in the measured structure from which it began. The calculation leaves out thermal and zero-point expansion."]}, "run_times": {"this_property": ["HSE06 single point with band energies (64 atoms, 18 k-points, bands at 6 k-points): 43 s on 32 vCPUs (Intel Xeon).", "r²SCAN single point, 2 runs (64 atoms): 20 s (24 k-points) and 38 s (72 k-points) on 16 vCPUs (Intel Xeon).", "r²SCAN single point with band energies, 2 runs (64 atoms, 24 k-points): 23 s (bands at 26 k-points) and 79 s (bands at 78 k-points) on 16 vCPUs (Intel Xeon).", "r²SCAN+SOC single point with band energies (64 atoms, 24 k-points, with a search for the band edges over many further k-points): 2.8 min on 16 vCPUs (Intel Xeon).", "Together these used 1.8 vCPU-hours.", "Of these, the runs added for a study of the band edges with spin–orbit coupling (methods run: r²SCAN, r²SCAN+SOC) used 87 vCPU-minutes.", "A calculation may also rest on runs that weren't added for it."]}}